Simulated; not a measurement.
{"formula": "Ca3RuIn3Sn2", "space_group": "P-62m", "property": "Bader charges", "method": {"name": "r²SCAN, with Bader's analysis of the density", "program": "our DFT code", "known_error": "In our tests on over 100 crystals, our DFT code's and VASP's mean charges of an element differed by 0.01 e in the median, and by about 0.3 e at most, in perchlorates, where our DFT code's match a calculation with all the electrons."}, "notes": ["A Bader charge is not an oxidation state: in a salt it's usually smaller, and in an alloy it also counts how the atoms share the space.", "Our own script averages the atoms' charges, and gives any maximum of the density on a bond between two like atoms of a non-metal or metalloid to those atoms.", "Electrons between the atoms, as in an electride, count as an atom's unless the density has a maximum there.", "The values leave out spin–orbit coupling.", "The remaining notes are on the crystal's structure and ground state.", "The magnetic orders were compared without spin–orbit coupling, which is strong on Ru, and can change which is lowest."], "caution": "The crystal's structure or ground state is in some doubt; see the notes after the results.", "structure": {"cell": {"a": 7.8, "c": 4.302}, "sites": [["Ca", "3f", 0.3948, 0, 0], ["Ru", "1a", 0, 0, 0], ["In", "3g", 0.7658, 0, 0.5], ["Sn", "2d", "1/3", "2/3", 0.5]], "relaxed_in": "r²SCAN", "starting_structure": "a calculated one from the Alexandria database"}, "values": {"mean_charges_e": {"Ca": 1.35, "Ru": -1.17, "In": -0.08, "Sn": -1.32}, "mean_basin_volumes_Å3": {"Ca": 14.7, "Ru": 26.3, "In": 26.4, "Sn": 38.5}}, "ground_state": {"method": "r²SCAN", "program": "our DFT code", "energy_above_hull_meV_per_atom": 98, "magnetic_order": "antiferromagnetic", "kind_of_order_is_decided_in_this_method": false}, "notes_on_the_results": {"notes": ["The remaining notes are on the crystal's structure and ground state.", "The magnetic order is undecided, since the lowest states are too close to rank with confidence. DFT often gives a metal weak moments that the real one lacks, so this one's may not be real."]}, "run_times": {"this_property": ["Our DFT code, r²SCAN single point with Bader charges (18 atoms, 288 k-points, spin-polarised): 2.5 min on 16 vCPUs (AMD EPYC)."]}}